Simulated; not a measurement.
{"material": "P4₁32 Ta₃Al₂C(100) on Pnnm Ti₂Se(100)", "family": "joints between two conductors", "design": {"substrate": "Ti2Se", "film": "Ta3Al2C", "fit": 1}, "method": "One abrupt interface between two stoichiometric slabs in vacuum, at 0 K, with the film strained to the substrate. Indices are on the axes of each space group's standard setting. Each crystal was relaxed beforehand in r²SCAN+rVV10 in VASP. The learned potential PET-MAD ranked its faces and endings, and with D3 chose the arrangement, and but for magnetic metals and some other magnets set the film's thinning and inner displacements and each slab's far face, which DFT holds as they are. r²SCAN+rVV10 in our DFT code (PAW, 480 eV, dipole correction) relaxed up to 6 Å on each side of the interface, and the same atoms of each slab alone, for up to three pairs of endings. The values are those of the pair with the highest work of separation less the cost of its two cuts, which is the potential's less what the bare slabs gain in DFT.", "check_against_measurements": {"summary": "The works were compared with published values for 30 pairs. The 6 pairs of solid elements, whose values rest on estimated surface energies, were 0.27 J/m² off (root mean square), but the 24 of a metal on a carbide, nitride or boride, mostly measured as liquid drops and then raised by 28% (the median by which the solid metals' calculated surface energies exceed their liquids' measured surface tensions), were 1.3 J/m² too high on average, and their differences hardly beat predicting none (1.15 against 1.26 J/m²). The work functions of 41 faces, nearly all of elements, were 0.31 eV off, and 0.11 eV too low on average. Works between other compounds, and the distance, are unchecked. About a fifth of the library was added after this comparison: most of its magnets, ordered alloys and semimetals, every crystal of over 24 atoms, and those with Pr, Nd or a noble gas.", "properties": {"work of separation": {"bar": "missed, with an error in a change of 1.18 J/m², against a bar of 0.45 and 1.44 for predicting no change", "least_change_taken_as_resolved": "1.45 J/m²"}, "contact potential": {"bar": "missed, with an error in a change of 0.41 eV, against a bar of 0.30 and 0.82 for predicting no change", "least_change_taken_as_resolved": "0.45 eV"}}}, "warnings": ["Only those faces of Ti₂Se that have small cells were tried, so it may have one of lower energy.", "Nothing tests how far the two crystals would react in time, or whether this interface could be grown. Other faces, endings or oxygen contents can give very different values."], "caution": "Some of these results are doubtful; see the notes after them.", "substrate": {"formula": "Ti2Se", "space_group": "Pnnm", "lattice_lengths_A": [11.706, 14.487, 3.431], "face": "(100)", "cells_in_the_ending": 1, "outer_planes_before_relaxing": "TiSe, Ti at 0.5 Å, Ti₂ at 1.0 Å, TiSe at 1.3 Å", "on_the_relaxed_bare_face": "each element's outermost atom lies at a depth of 0.0 Å for Se and 0.3 Å for Ti", "bare_work_function_eV": 3.84}, "film": {"formula": "Ta3Al2C", "space_group": "P4_132", "lattice_lengths_A": [7.043, 7.043, 7.043], "face": "(100)", "cells_in_the_ending": 1, "outer_planes_before_relaxing": "TaAl, TaC at 0.6 Å, TaAl at 1.0 Å, TaAl at 1.8 Å", "on_the_relaxed_bare_face": "each element's outermost atom lies at a depth of 0.0 Å for Ta, 0.0 Å for Al and 0.4 Å for C", "note": "The lattice lengths are the unstrained crystal's, and the bare levels the strained film's.", "bare_work_function_eV": 4.06}, "fit": "2 cells of Ta₃Al₂C(100) on 2 of Ti₂Se(100), with [010] along [001], in 99.4 Å² and 156 atoms; the film is strained by +2.9% and −2.6% in the plane and +0.0% along its normal", "values": {"work_of_separation_J_per_m2": 3.69, "shortest_distance_across_A": 2.05, "contact_potential_eV": 0.22}, "standard_errors": {"work_of_separation_J_per_m2": 0.04, "contact_potential_eV": 0.01}, "definitions": {"work_of_separation_J_per_m2": "The energy to part the interface into two relaxed slabs, with the film still strained.", "shortest_distance_across_A": "The shortest distance between an atom of the substrate and one of the film.", "contact_potential_eV": "The film's work function less the substrate's, on the bare faces that join.", "standard_errors": "Rough allowances for tied endings, a field in a slab, charge in r²SCAN's bands or a semimetal's gap on the k-mesh. They aren't statistical, and leave out the method's own error."}, "search": ["the learned potential PET-MAD, with D3's dispersion, relaxed 126 placings of 9 pairs of endings, and has a work of separation of 3.98 J/m² for this one", "Ti₂Se ends, before relaxing and in one cell of its face, in TiSe, Ti at 0.5 Å, Ti₂ at 1.0 Å, TiSe at 1.3 Å", "Ta₃Al₂C ends, before relaxing and in one cell of its face, in TaAl, TaC at 0.6 Å, TaAl at 1.0 Å, TaAl at 1.8 Å", "Ta₃Al₂C is chiral, and the search may have laid it in either hand"], "other_endings": ["in the same DFT with Ta₃Al₂C ending in TaC, TaAl at 0.5 Å, TaAl at 1.3 Å, TaC at 1.8 Å, which ranks 0.01 J/m² behind: contact potential +0.21 eV and work of separation 3.60 J/m², with a bare work function of 4.05 eV for Ta₃Al₂C and C–Ti nearest across (its joined cell's furthest atom, of Al, moved 2.68 Å; less sure, for a rearranged joined cell)", "in the same DFT with Ta₃Al₂C ending in TaAl, TaAl at 0.9 Å, TaC at 1.4 Å, TaAl at 1.8 Å, which ranks 0.70 J/m² behind: contact potential +0.45 eV and work of separation 2.95 J/m², with a bare work function of 4.29 eV for Ta₃Al₂C and C–Ti nearest across (its joined cell's furthest atom, of Ti, moved 1.23 Å; less sure, for a rearranged joined cell)", "another pair of endings ties with the first, in this ranking or in the potential's alone, so its values could have come first"], "bonding": "shortest distance across 2.05 Å (C–Ti, the film's atom first); contacts within 1.17 times their covalent radii and 0.7 Å of both atoms' shortest: C–Ti 4.0 per nm² at 2.05–2.23 Å, Ta–Se 7.0 per nm² at 2.51–3.19 Å, Ta–Ti 8.0 per nm² at 2.61–3.35 Å, Al–Ti 9.1 per nm² at 2.61–2.98 Å, Al–Se 1.0 per nm² at 2.76 Å", "structure": {"cell_A": [[6.862, 0.0, 0.0], [0.0, 14.487, 0.0], [0.0, 0.0, 38.4]], "symbols": "Se Se Ti Se Ti Ti Ti Ti Se Ti Ti Se Ti Ti Ti Ti Se Ti Se Se Ti Se Ti Ti Ti Ti Se Ti Ti Se Ti Ti Ti Ti Se Ti Se Se Ti Se Ti Ti Ti Ti Se Ti Ti Se Ti Ti Ti Ti Se Ti Se Se Ti Se Ti Ti Ti Ti Se Ti Ti Se Ti Ti Ti Ti Se Ti Ta Al Ta C Al Ta Ta Al Ta C Al Ta Ta Al Ta C Al Ta Ta Al Ta C Al Ta Ta Al Ta C Al Ta Ta Al Ta C Al Ta Ta Al Ta C Al Ta Ta Al Ta C Al Ta Ta Al Ta C Al Ta Ta Al Ta C Al Ta Ta Al Ta C Al Ta Ta Al Ta C Al Ta Ta Al Ta C Al Ta Ta Al Ta C Al Ta", "substrate_atoms": 72, "positions_from_the_learned_potential_A": [[1.72, 8.29, 7.43], [6.86, 1.25, 7.76], [6.86, 9.91, 8.39], [1.71, 4.91, 8.1], [6.86, 6.78, 8.77], [0.0, 13.41, 9.13], [6.86, 3.46, 9.37], [1.72, 1.07, 9.52], [1.72, 11.49, 9.4], [1.72, 8.74, 10.07], [1.71, 5.6, 10.7], [1.71, 2.98, 11.2], [1.71, 13.32, 11.35], [6.86, 10.99, 11.39], [6.86, 1.05, 11.76], [6.86, 7.52, 12.05], [1.71, 9.43, 12.55], [6.86, 4.27, 12.6], [0.02, 13.25, 13.15], [1.71, 6.02, 13.41], [1.73, 11.5, 13.91], [0.0, 2.22, 14.11], [1.73, 0.32, 14.41], [1.7, 8.32, 14.93], [1.71, 3.84, 15.16], [6.81, 6.14, 15.33], [6.76, 10.18, 15.35], [0.03, 12.93, 15.65], [0.32, 1.65, 16.71], [0.01, 4.3, 17.25], [6.54, 8.32, 17.24], [1.72, 10.81, 16.86], [1.62, 6.28, 17.56], [1.76, 13.85, 17.59], [6.8, 12.14, 17.95], [2.94, 1.3, 18.75], [5.15, 8.29, 7.43], [3.43, 1.25, 7.76], [3.43, 9.91, 8.39], [5.14, 4.91, 8.1], [3.43, 6.78, 8.77], [3.43, 13.41, 9.13], [3.43, 3.46, 9.37], [5.15, 1.07, 9.52], [5.15, 11.49, 9.4], [5.15, 8.74, 10.07], [5.14, 5.6, 10.7], [5.14, 2.98, 11.2], [5.15, 13.32, 11.35], [3.43, 10.99, 11.39], [3.43, 1.05, 11.76], [3.43, 7.52, 12.05], [5.15, 9.43, 12.55], [3.43, 4.27, 12.6], [3.43, 13.26, 13.15], [5.13, 5.99, 13.4], [5.14, 11.54, 13.88], [3.45, 2.24, 14.01], [5.17, 0.3, 14.44], [5.1, 8.28, 14.84], [5.16, 3.83, 15.26], [3.42, 6.15, 15.33], [3.51, 10.13, 15.4], [3.49, 12.88, 15.65], [3.5, 1.5, 16.39], [3.35, 4.13, 17.12], [3.24, 8.56, 17.98], [5.38, 10.36, 18.95], [4.85, 6.12, 17.82], [5.24, 14.29, 17.85], [3.65, 12.17, 18.02], [5.26, 2.98, 18.73], [0.97, 2.54, 30.94], [3.36, 4.06, 30.97], [5.93, 4.84, 30.28], [1.97, 0.85, 30.53], [5.12, 2.09, 30.28], [3.49, 14.03, 29.94], [0.3, 0.14, 29.35], [1.58, 4.76, 29.18], [2.52, 2.0, 28.71], [5.35, 13.47, 28.84], [6.73, 2.93, 28.38], [4.22, 4.39, 28.18], [4.84, 0.69, 27.59], [2.31, 13.8, 27.41], [6.55, 12.84, 27.01], [3.74, 2.55, 27.03], [0.61, 1.14, 26.65], [1.99, 3.78, 26.42], [5.41, 3.14, 25.82], [4.06, 13.01, 25.63], [3.12, 1.32, 25.28], [0.26, 4.38, 25.24], [5.76, 0.35, 24.86], [1.41, 13.43, 24.74], [0.79, 2.58, 24.05], [3.31, 4.0, 23.86], [5.96, 4.95, 23.47], [1.94, 0.77, 23.54], [5.02, 2.18, 23.13], [3.62, 13.99, 22.98], [0.2, 0.2, 22.37], [1.61, 4.8, 22.04], [2.48, 2.02, 21.79], [5.26, 13.42, 21.77], [6.73, 2.96, 21.25], [4.26, 4.38, 21.15], [4.8, 0.83, 20.67], [2.31, 13.8, 20.45], [6.58, 12.81, 20.33], [3.66, 2.66, 20.04], [0.4, 1.06, 19.47], [1.86, 3.76, 19.4], [0.97, 9.78, 30.94], [3.36, 11.3, 30.97], [5.93, 12.08, 30.28], [1.97, 8.1, 30.53], [5.12, 9.33, 30.28], [3.49, 6.79, 29.94], [0.3, 7.38, 29.35], [1.58, 12.01, 29.18], [2.52, 9.24, 28.71], [5.35, 6.22, 28.84], [6.73, 10.17, 28.38], [4.22, 11.64, 28.18], [4.84, 7.93, 27.59], [2.31, 6.56, 27.41], [6.55, 5.6, 27.01], [3.74, 9.79, 27.03], [0.61, 8.39, 26.65], [1.99, 11.03, 26.42], [5.41, 10.38, 25.82], [4.06, 5.77, 25.63], [3.12, 8.56, 25.28], [0.26, 11.62, 25.24], [5.76, 7.6, 24.86], [1.42, 6.18, 24.69], [0.81, 9.77, 24.07], [3.33, 11.18, 23.91], [5.95, 12.18, 23.49], [1.98, 7.96, 23.52], [5.04, 9.37, 23.1], [3.71, 6.76, 22.89], [0.27, 7.39, 22.29], [1.6, 11.99, 22.18], [2.55, 9.18, 21.77], [5.44, 6.16, 21.66], [6.78, 10.15, 21.34], [4.23, 11.5, 21.25], [4.91, 7.98, 20.43], [2.54, 6.46, 20.16], [6.63, 5.6, 19.94], [3.65, 9.69, 19.92], [0.76, 8.34, 19.62], [1.93, 10.99, 19.55]], "relaxed_positions_A": [[1.72, 8.29, 7.43], [6.86, 1.25, 7.76], [6.86, 9.91, 8.39], [1.71, 4.91, 8.1], [6.86, 6.78, 8.77], [0.0, 13.41, 9.13], [6.86, 3.46, 9.37], [1.72, 1.07, 9.52], [1.72, 11.49, 9.4], [1.72, 8.74, 10.07], [1.71, 5.6, 10.7], [1.71, 2.98, 11.2], [1.71, 13.32, 11.35], [6.86, 10.99, 11.39], [6.86, 1.05, 11.76], [6.86, 7.52, 12.05], [1.71, 9.43, 12.55], [6.86, 4.27, 12.6], [0.01, 13.22, 13.16], [1.71, 6.0, 13.4], [1.8, 11.5, 13.91], [-0.02, 2.21, 14.14], [1.7, 0.33, 14.47], [1.78, 8.33, 14.91], [1.68, 3.82, 15.29], [6.83, 6.11, 15.34], [6.84, 10.19, 15.21], [-0.1, 12.85, 15.66], [0.29, 1.63, 16.79], [-0.09, 4.26, 17.37], [6.94, 8.44, 17.1], [1.71, 10.93, 16.87], [1.57, 6.18, 17.59], [1.23, 13.64, 17.62], [6.38, 11.75, 17.86], [2.86, 0.72, 18.78], [5.15, 8.29, 7.43], [3.43, 1.25, 7.76], [3.43, 9.91, 8.39], [5.14, 4.91, 8.1], [3.43, 6.78, 8.77], [3.43, 13.41, 9.13], [3.43, 3.46, 9.37], [5.15, 1.07, 9.52], [5.15, 11.49, 9.4], [5.15, 8.74, 10.07], [5.14, 5.6, 10.7], [5.14, 2.98, 11.2], [5.15, 13.32, 11.35], [3.43, 10.99, 11.39], [3.43, 1.05, 11.76], [3.43, 7.52, 12.05], [5.15, 9.43, 12.55], [3.43, 4.27, 12.6], [3.43, 13.29, 13.21], [5.13, 6.0, 13.4], [5.1, 11.53, 13.85], [3.42, 2.23, 14.06], [5.14, 0.32, 14.5], [5.1, 8.29, 14.87], [5.14, 3.8, 15.32], [3.42, 6.13, 15.33], [3.58, 10.21, 15.51], [3.45, 12.94, 15.81], [3.28, 1.66, 16.51], [3.38, 4.27, 17.24], [2.96, 8.46, 17.92], [5.16, 9.9, 18.95], [5.05, 6.29, 17.78], [5.25, 14.26, 17.72], [3.35, 12.4, 18.38], [5.07, 2.77, 18.77], [0.7, 2.17, 30.98], [3.09, 3.7, 31.01], [5.66, 4.47, 30.32], [1.7, 0.49, 30.57], [4.85, 1.72, 30.32], [3.22, 13.67, 29.98], [0.03, -0.23, 29.39], [1.31, 4.4, 29.22], [2.25, 1.63, 28.75], [5.08, 13.1, 28.88], [6.46, 2.57, 28.42], [3.95, 4.03, 28.22], [4.57, 0.32, 27.63], [2.04, 13.44, 27.45], [6.28, 12.48, 27.05], [3.47, 2.19, 27.07], [0.34, 0.78, 26.69], [1.72, 3.42, 26.46], [5.14, 2.77, 25.86], [3.79, 12.65, 25.67], [2.85, 0.95, 25.32], [-0.01, 4.01, 25.28], [5.49, -0.01, 24.9], [1.14, 13.06, 24.77], [0.53, 2.22, 24.08], [3.05, 3.62, 23.91], [5.71, 4.58, 23.49], [1.67, 0.41, 23.58], [4.76, 1.81, 23.16], [3.36, 13.64, 22.99], [-0.06, -0.18, 22.4], [1.35, 4.41, 22.1], [2.22, 1.63, 21.78], [4.97, 13.06, 21.75], [6.49, 2.62, 21.29], [3.99, 3.97, 21.2], [4.61, 0.51, 20.71], [1.95, 13.44, 20.51], [6.27, 12.47, 20.26], [3.41, 2.26, 20.01], [0.21, 0.8, 19.53], [1.71, 3.32, 19.27], [0.7, 9.41, 30.98], [3.09, 10.94, 31.01], [5.66, 11.72, 30.32], [1.7, 7.73, 30.57], [4.85, 8.97, 30.32], [3.22, 6.42, 29.98], [0.03, 7.02, 29.39], [1.31, 11.64, 29.22], [2.25, 8.88, 28.75], [5.08, 5.86, 28.88], [6.46, 9.81, 28.42], [3.95, 11.27, 28.22], [4.57, 7.57, 27.63], [2.04, 6.19, 27.45], [6.28, 5.23, 27.05], [3.47, 9.43, 27.07], [0.34, 8.02, 26.69], [1.72, 10.66, 26.46], [5.14, 10.01, 25.86], [3.79, 5.41, 25.67], [2.85, 8.19, 25.32], [-0.01, 11.25, 25.28], [5.49, 7.23, 24.9], [1.16, 5.81, 24.74], [0.53, 9.42, 24.08], [3.05, 10.82, 23.94], [5.66, 11.8, 23.5], [1.7, 7.61, 23.54], [4.75, 9.0, 23.13], [3.42, 6.38, 22.93], [-0.0, 7.01, 22.32], [1.3, 11.61, 22.19], [2.24, 8.83, 21.77], [5.12, 5.79, 21.69], [6.45, 9.78, 21.36], [3.93, 11.12, 21.24], [4.57, 7.63, 20.52], [2.21, 6.1, 20.28], [6.37, 5.19, 20.05], [3.36, 9.41, 19.9], [0.38, 7.92, 19.65], [1.56, 10.57, 19.5]], "largest_force_eV_per_A": 0.071}, "notes_on_the_results": {"warnings": ["The joined cell has rearranged, moving an atom of Ti in Ti₂Se by 2.6 Å, and another search could end elsewhere."]}, "run_times": ["structure search with the learned potential PET-MAD and D3 (156 atoms): 700 s on 16 vCPUs (AMD EPYC).", "r²SCAN+rVV10 relaxation of a slab in our DFT code, 8 runs (72 to 156 atoms): 63 to 1,529 s each on 16 vCPUs (AMD EPYC, Intel Xeon).", "r²SCAN+rVV10 single point of a slab in our DFT code, 7 runs (72 to 156 atoms): 55 to 350 s each on 16 vCPUs (AMD EPYC, Intel Xeon)."]}